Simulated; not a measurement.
{"title": "A matched pair for the selective deposition of Si: SiH₄, with no inhibitor, on bare Ge and on SiO₂", "precursor": "SiH₄ [silane]", "series": ["Selective deposition: SiH₄ [silane], with no inhibitor, on two surfaces. The first is each member in turn, and the second is amorphous SiO₂ with 4.1 OH per nm²", "Selective deposition: each precursor, with no inhibitor, on two surfaces. The first is bare Ge(100), with buckled dimers (p(2×2)), and the second is amorphous SiO₂ with 4.1 OH per nm²"], "method": "Plane-wave PAW DFT, on periodic slabs. Learned potentials quenched any glass and proposed the poses and paths, and r²SCAN+rVV10 refined the lowest, so it gives the structures, bond lengths and charges. The other functionals' energies are single points on those structures, with hybrids only where the slab has a gap. A lower pose or path may exist, and only a few sorts of first reaction were searched.", "known_errors": "Such calculations failed our test of whether they predict a measured selectivity. A kinetic rule, which we fixed beforehand, turned their energies into a call of growth on one surface, on the other, or with no selectivity. It was right for 22 of 50 published cases (44%), where always saying “no selectivity” is right for 25. Of the 25 selective cases it got 6 and had 3 backwards, and it called 9 of the other 25 selective. Where all the functionals agreed it was right for 19 of 38. On 24 further cases it got 11, as does that same guess. This tests the slabs, the energies and that rule together, and says nothing of any one energy's accuracy. The simpler comparisons of rates that are given here weren't tested themselves, and neither they nor the methods' agreement should be read as a forecast of whether or where a film grows. Each surface is one small, ideal patch, which is taken to stay as it is. A rate is that of the most reactive site that was found, however scarce, so a face with few such sites can seem as reactive as one with many. Steps, grain boundaries, dirt, later reactions, the precursor's decomposition in the gas and the growth of nuclei are left out, so a ratio of first steps' rates isn't a film's selectivity. This method's transition states missed our check against measurements: r²SCAN+rVV10 put 18 of 19, mostly of small molecules on silicon and metals, lower against the gas than experiments do, and was off by 0.38 eV on average (76% of their mean size, or 3.7 decades in a rate at 250 °C), and rev-vdW-DF2 by 0.30 eV (59%). A second check judged r²SCAN+rVV10's mean errors by pass marks that we fixed beforehand. Its measurements are mostly of small molecules, and its desorptions mostly of weakly bound ones, near 200 K. The 55 free-energy barriers to desorption from metals were 22% off, mostly too high, which passes, but is no better than guessing one value for all (rev-vdW-DF2 was 30% off, mostly too low, and misses). Without Au and Ag r²SCAN+rVV10's error is 32%, which would miss. The 31 on bare oxides and graphite were 18% off, which passes (rev-vdW-DF2 was 29% off, and misses). The 20 prefactors of desorption were 1.5 decades off, mostly too high, which only just passes, but is no better than guessing one value for all. The 16 free-energy barriers to a first reaction on metals were 26% off, mostly too low, which misses (rev-vdW-DF2 was 26% off, mostly too low, and misses). The 14 free-energy barriers to a layer's decomposition on metals were 51% off, mostly too high, which misses, and is no better than guessing one value for all (rev-vdW-DF2 was 50% off, and misses). The worst was four times too high, in a perfect layer that left its fragments no free site, and 3 more layers gave no value. The 10 chances that a precursor reacts at a collision were 4.2 decades off, too high in 8, which misses, and is no better than guessing one value for all (rev-vdW-DF2 was 4.0 decades off, too high in 8, and misses). About half of those references are our estimates from the dose that saturates a face, whereas the calculation is for its best site. The 12 chances that H₂ or CH₄ reacts at a collision with a metal were 1.6 decades off, too high in 12, which passes (rev-vdW-DF2 was 1.0 decades off, too high in 10, and passes). The 43 full layers' densities were 27% off, which misses. On metals the outcome was right for 42 of 43 molecules that react on heating, and 18 of 27 that leave whole, which misses. Another 5 of its slowest cases hadn't ended. No rate was checked for a precursor of Mo, Ru or Hf, on a native oxide, or for any precursor on a layer. The SiO₂ slab isn't in its lowest form. The values here count from the slab as it was prepared, unless they say otherwise.", "definitions": "Energies are electronic ones, in eV, with no zero-point term. A binding energy, a top and a reaction energy count from the surface and the molecule apart, and are negative where they lie lower. A reaction's top is its highest saddle, or what stands in for one, and its products may lie higher still. Its barrier is that top above the whole molecule's bound state, as it's given. No barrier was searched between that state and the gas or a path's start, so the desorption barrier is taken as the binding's size. A reaction's values are those of the site where its path was followed, and its product may lie lower at another. A table of the fastest reaction's rates takes each method's own fastest at each temperature. A star marks what is bound to the surface, and ·H a molecule or ligand that has taken up a hydrogen.", "rates": {"about": "Rates are by transition-state theory, from each named method's energies on r²SCAN+rVV10's structures, with a value for each temperature. The spread is the range of the methods' logarithms. rev-vdW-DF2 and optB88-vdW are close kin, so their agreement shows little. Gases are ideal, with their translation, rigid rotation, symmetry number and spin. Calculated vibrations are r²SCAN+rVV10's harmonic ones, of the whole molecule and of the surface's light atoms that it engages. A small imaginary one counts as real, and any under 50 cm⁻¹ is raised to that. Every site is taken to cover 0.2 nm², to match the calculated one, to ignore its neighbours and to trap each molecule that strikes it while it's empty. Desorption follows from that by detailed balance. “At once” marks a constant over kT/h, about 10¹³ s⁻¹, where this theory fails and no spread is given. A reaction's rate is how fast an unreacted site is converted for good, if that were its only reaction. A product can fall back until its by-product leaves, or until a further step uses it up, which is assumed to take a second. Only the time that a site spends unreacted is counted, so a rate can exceed that step's. The rate includes the wait for a molecule, so it can't exceed the collisions, and methods that all reach that limit may still differ on the barrier. Tunnelling, other conformers and a weakly bound molecule's free gliding are left out, so the spread isn't the whole error. These are single steps on an ideal face, and not rates of growth.", "celsius": [400, 500, 600], "pressures_Pa": {"precursor": 10}}, "surfaces": {"bare Ge": {"is": "bare Ge(100), with buckled dimers (p(2×2))", "note": "The p(2×2) buckling stands in for the real face's closely related c(4×2).", "slab's_band_edges_from_the_vacuum_eV": {"r²SCAN+rVV10": {"highest_filled": -5.0, "lowest_empty": -4.58}, "HSE06-D3(BJ)": {"highest_filled": -5.1, "lowest_empty": -4.34}}}, "SiO₂": {"is": "amorphous SiO₂ with 4.1 OH per nm²", "note": "This is one patch of 1.5 nm² of one glass, whose sites differ from each other and from other patches'. It has strained small rings, and hollows about 5 Å deep.", "slab's_band_edges_from_the_vacuum_eV": {"r²SCAN+rVV10": {"highest_filled": -8.15, "lowest_empty": -1.93}, "HSE06-D3(BJ)": {"highest_filled": -9.09, "lowest_empty": -1.75}}}}, "precursor_on_the_clean_surfaces": {"bare Ge": {"cell": "1.28 nm², 72 atoms before the gas, 2×2 k-points and 510 eV", "doubts": ["Scissions were searched for within a row of dimers. One across the trough between two rows is given only if a pose fell that way, and its top might be lower, as one molecule's was by 0.25 eV."], "whole_molecule": {"held_by": "no bond or hydrogen bond, going by distances", "shortest_distances_Å": {"its H to the face's Ge": 2.02}, "its_most_stretched_bond": "Si–H, by 4%", "binding_energy_eV": {"r²SCAN+rVV10": -0.37, "rev-vdW-DF2": -0.28, "optB88-vdW": -0.33, "HSE06-D3(BJ)": -0.48, "spread": "0.20 eV (54%)"}, "vibrations": "calculated", "desorption": {"log10_prefactor_per_second_at_500_C": 13.9, "log10_rate_constant_per_second": {"r²SCAN+rVV10": [12.2, 12.5, 12.6], "rev-vdW-DF2": [12.9, 13.0, 13.1], "optB88-vdW": [12.5, 12.7, 12.8], "HSE06-D3(BJ)": [11.4, 11.7, 12.0], "spread": [1.5, 1.3, 1.1]}}}, "fastest_reaction_by_r²SCAN+rVV10_at_500_C": {"equation": "SiH₄ → SiH₃* + H*", "doubts": ["Some of these results are doubtful; see the notes after them."], "sort": "scission of its Si–H bond", "lengths_at_its_top_Å": {"Si–H, parting": 1.75, "Si–Ge, forming": 2.72, "H–Ge, forming": 1.69}, "barrier_eV": {"r²SCAN+rVV10": 0.56, "rev-vdW-DF2": 0.66, "optB88-vdW": 0.74, "HSE06-D3(BJ)": 0.68, "spread": "0.18 eV (32%)"}, "top_eV": {"r²SCAN+rVV10": 0.19, "rev-vdW-DF2": 0.38, "optB88-vdW": 0.4, "HSE06-D3(BJ)": 0.2, "spread": "0.21 eV (111%)"}, "reaction_energy_eV": {"r²SCAN+rVV10": -1.55, "rev-vdW-DF2": -1.17, "optB88-vdW": -1.18, "HSE06-D3(BJ)": -1.61, "spread": "0.44 eV (28%)"}, "vibrations": "calculated", "log10_prefactor_per_second_at_500_C": 12.3, "notes_on_the_results": {"doubts": ["By r²SCAN+rVV10 at 500 °C its product mostly falls back, so its rate rests on the assumed further step, and would be higher if that is quicker."]}}, "log10_rate_of_the_fastest_reaction_per_site_per_second": {"r²SCAN+rVV10": [0.5, -0.5, -1.6], "rev-vdW-DF2": [-2.0, -3.0, -3.8], "optB88-vdW": [-1.9, -2.9, -3.7], "HSE06-D3(BJ)": [0.6, -0.2, -1.3], "spread": [2.6, 2.8, 2.5]}}, "SiO₂": {"cell": "1.45 nm², 101 atoms before the gas, 1×1 k-points and 540 eV", "whole_molecule": {"held_by": "no bond or hydrogen bond, going by distances", "shortest_distances_Å": {"its Si to the face's O": 3.23}, "bader_charge_of_the_bound_molecule_e": 0.01, "binding_energy_eV": {"r²SCAN+rVV10": -0.33, "rev-vdW-DF2": -0.31, "optB88-vdW": -0.44, "HSE06-D3(BJ)": -0.41, "ωB97M-V": -0.37, "spread": "0.13 eV (39%)"}, "vibrations": "calculated", "desorption": {"log10_prefactor_per_second_at_500_C": 13.7, "log10_rate_constant_per_second": {"r²SCAN+rVV10": [12.5, 12.7, 12.8], "rev-vdW-DF2": [12.6, 12.8, 12.9], "optB88-vdW": [11.7, 11.9, 12.1], "HSE06-D3(BJ)": [11.9, 12.1, 12.3], "ωB97M-V": [12.2, 12.4, 12.5], "spread": [0.9, 0.9, 0.8]}}}, "fastest_reaction_by_r²SCAN+rVV10_at_500_C": {"equation": "O–H* + SiH₄ → O–SiH₃* + H₂", "sort": "exchange of its H with the face's O–H", "lengths_at_its_top_Å": {"O–H, parting": 1.19, "Si–H, parting": 1.71, "H–H, forming": 1.03, "Si–O, forming": 1.83}, "barrier_eV": {"r²SCAN+rVV10": 1.5, "rev-vdW-DF2": 1.48, "optB88-vdW": 1.55, "HSE06-D3(BJ)": 1.64, "ωB97M-V": 1.82, "spread": "0.34 eV (23%)"}, "top_eV": {"r²SCAN+rVV10": 1.17, "rev-vdW-DF2": 1.17, "optB88-vdW": 1.12, "HSE06-D3(BJ)": 1.23, "ωB97M-V": 1.45, "spread": "0.33 eV (28%)"}, "desorption_barrier_of_the_by_product_eV": {"r²SCAN+rVV10": 0.03, "rev-vdW-DF2": 0.03, "optB88-vdW": 0.04, "HSE06-D3(BJ)": 0.05, "ωB97M-V": 0.03, "spread": "0.02 eV"}, "vibrations": "calculated", "log10_prefactor_per_second_at_500_C": 10.7}, "log10_rate_of_the_fastest_reaction_per_site_per_second": {"r²SCAN+rVV10": [-7.2, -6.1, -5.2], "rev-vdW-DF2": [-7.1, -6.1, -5.2], "optB88-vdW": [-6.7, -5.7, -4.9], "HSE06-D3(BJ)": [-7.6, -6.5, -5.6], "ωB97M-V": [-9.2, -7.9, -6.8], "spread": [2.5, 2.2, 1.9]}}}, "comparison": {"about": "These are calculated steps on ideal slabs, and no forecast of whether or where a film grows, even where the methods agree. A rule that we built on such steps called 22 of 50 published cases of selective deposition rightly (44%), where always saying “no selectivity” gets 25. What follows comes from the same states as the rates above. The precursor's uptake is how often an empty site gains it for at least a second. Where the bound molecule stays that long, every collision is assumed to count, less any that a calculated saddle before that state turns back. Otherwise it's the collisions times the chance of its likeliest reaction that leaves its central atom there. It has a range where a product can fall back or carry that atom off, or where the whole molecule, if it ignored its neighbours, would fill most sites but leaves within a second, as the further step that uses that state up takes a second or no time. Where r²SCAN+rVV10 has a by-product leave within that second, its calculated exit is the further step, and gives no range.", "log10_of_the_precursor's_uptake_on_bare Ge_over_that_on_SiO₂": {"r²SCAN+rVV10": [7.6, "5.5 to 7.0", "3.6 to 6.4"], "rev-vdW-DF2": ["5.2 to 6.4", "3.1 to 5.7", "1.4 to 5.2"], "optB88-vdW": ["4.8 to 5.8", "2.8 to 5.2", "1.2 to 4.8"], "HSE06-D3(BJ)": [8.2, "6.3 to 7.3", "4.3 to 6.7"], "spread": [3.4, 3.5, 3.1]}, "at_500_C": "By r²SCAN+rVV10, on bare Ge the precursor is taken up by reacting (SiH₄ → SiH₃* + H*), at about 10^-1 s⁻¹, or at about 10^1 s⁻¹ if that product, which can fall back, is used up at once. On SiO₂ the precursor is taken up by reacting (O–H* + SiH₄ → O–SiH₃* + H₂), at about 10^-6 s⁻¹. Its calculated uptake is at least tenfold faster on bare Ge by all 4 methods."}, "run_times": {"about": "Measured hours of all the calculations that this pair draws on, most of which other records share. A card is a GPU.", "programs": ["dft", "dft", "PET-MAD-S 1.6.0", "simple-dftd3 1.7"], "r²SCAN+rVV10": {"core_hours": 106.04}, "rev-vdW-DF2": {"core_hours": 3.61}, "optB88-vdW": {"core_hours": 4.69}, "HSE06-D3(BJ)": {"core_hours": 22.85}, "ωB97M-V": {"core_hours": 18.46, "card_hours": 0.01}, "searches, and other runs": {"core_hours": 29.2, "card_hours": 0.04}}}